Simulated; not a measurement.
{"formula": "NiRh4Zn", "space_group": "C2/m", "property": "relaxed structure and formation energy", "method": {"name": "r²SCAN", "program": "dft", "known_error": "On magnetic metals in our tests, it missed measured formation enthalpies by 0.08 eV per atom and volumes by 2% on average. Its competing phases and elements may have used any of our builds. Put on one zero, their energies agreed within 0.13 meV per atom in nine of ten, but about one magnetic run in fifty ended in another state."}, "notes": ["A learned potential took the relaxation's first steps, and DFT finished it. No distortion of lower symmetry was looked for, except any that an order of spins or orbitals brings, so the crystal may be unstable against one.", "The hull is built from a list of measured and predicted phases of these elements, in the same method. Most of those were relaxed by a learned potential and then loosely by DFT, which in a few left the potential's cell as it was.", "In our tests the cohesive energies of 22 transition metals missed by 0.4 eV per atom on average, and a compound carries its elements' errors in proportion.", "The states at the Fermi level are averaged over about 0.1 eV.", "A label such as Rh1 counts that element's sites, in the structure's order.", "The formation energy is relative to ferromagnetic fcc Ni, fcc Rh and hcp Zn.", "Our list of phases has no other structure of this formula, so none was compared.", "r²SCAN can give a metal moments that are too large, or that the real one lacks, and can choose the wrong order."], "structure": {"cell": {"a": 4.59, "b": 7.928, "c": 4.588, "beta": 108.26}, "sites": [["Ni", "2a", 0, 0, 0], ["Rh", "4g", 0, 0.334, 0], ["Rh", "4h", 0, 0.1639, 0.5], ["Zn", "2d", 0, 0.5, 0.5]], "relaxed_in": "r²SCAN", "before_relaxation": {"source": "a calculated one from the Alexandria database", "space_group": "C2/m", "cell": {"a": 4.648, "b": 8, "c": 4.651, "beta": 108.35}, "sites": [["Ni", "2a", 0, 0, 0], ["Rh", "4g", 0, 0.333, 0], ["Rh", "4h", 0, 0.1649, 0.5], ["Zn", "2d", 0, 0.5, 0.5]]}}, "values": {"formation_energy_eV_per_atom": -0.074, "energy_above_hull_meV_per_atom": 72, "cohesive_energy_eV_per_atom": 4.72, "band_gap_eV": 0.0, "states_at_fermi_level_per_eV_per_atom": 1.29, "unenhanced_sommerfeld_coefficient_mJ_per_K2_per_mol_of_atoms": 3.04, "density_g_per_cm3": 11.22, "volume_Å3_per_atom": 13.21, "magnetic_order": "ferromagnetic", "kind_of_order_is_decided_in_this_method": true, "net_moment_μB_per_formula_unit": 2.19, "dimensions_of_bonding": 3, "is_polar": false, "nearest_neighbours_Å": {"Rh–Rh": 2.6, "Ni–Rh": 2.64, "Rh–Zn": 2.64}, "neighbours": {"Ni": "10 Rh (4 at 2.64 and 6 at 2.65 Å) and 2 Zn at 2.69 Å [cuboctahedron]", "Rh1": "7 Rh at 2.63 to 2.69 Å, 2 Zn at 2.64 Å and 3 Ni at 2.65 Å [cuboctahedron]", "Rh2": "7 Rh at 2.60 to 2.69 Å, 2 Ni at 2.64 Å and 3 Zn (2 at 2.64 and 1 at 2.66 Å) [cuboctahedron]", "Zn": "10 Rh (8 at 2.64 and 2 at 2.66 Å) and 2 Ni at 2.69 Å [cuboctahedron]"}, "lowest_mixture_of_other_formulas": [{"formula": "Rh", "share_of_atoms": 0.458}, {"formula": "RhZn", "space_group": "Pm-3m", "share_of_atoms": 0.333, "formation_energy_eV_per_atom": -0.436, "structure_is_from": "the Materials Project"}, {"formula": "Ni4Rh", "space_group": "I4/m", "share_of_atoms": 0.208, "formation_energy_eV_per_atom": -0.002, "structure_is_from": "Alexandria"}], "energy_above_that_mixture_meV_per_atom": 72}, "run_times": {"relaxation_and_ground_state": ["The learned potential PET-OMat, first guess at the structure, which DFT may not use (6 atoms): 9 s on 4 vCPUs (AMD EPYC).", "r²SCAN single point, 8 runs (6 atoms): from 12 s (5×5×5 k-mesh, spin-polarised) to 24 s (432 k-points, spin-polarised, light settings) on 4 vCPUs (AMD EPYC), summing to 2.6 min.", "r²SCAN single point, 24 runs (spin-polarised): from 9 s (12 atoms, 216 k-points, light settings) to 42 s (12 atoms, 640 k-points) on 16 vCPUs (AMD EPYC), summing to 7.0 min.", "r²SCAN relaxation, 3 runs (spin-polarised): from 17 s (6 atoms, 8×8×8 k-mesh, 6 steps) to 40 s (12 atoms, 256 k-points, 5 steps) on 16 vCPUs (AMD EPYC), summing to 95 s.", "r²SCAN single point with band energies (6 atoms, 1,280 k-points, bands at 744 k-points, spin-polarised): 31 s on 16 vCPUs (AMD EPYC).", "Together these used 2.6 vCPU-hours."]}}